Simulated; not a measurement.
{"formula": "Tb4Bi3", "space_group": "I-43d", "property": "magnetic moments under pressure", "method": {"name": "r²SCAN+rVV10, from cells of slightly less and more volume with the shape and atoms relaxed, at 0 K", "program": "our DFT code", "known_error": "In our tests of r²SCAN on three strongly magnetic metals, the net moment's fall with pressure was within 12% of the measured one in two of them, but three times too small in YFe₂, and in 29 crystals whose d ln m/d ln V was 1 or more, another meta-GGA found no magnetic order in half, and typically differed by a factor of two in the rest; none of those tests used our PAW files with 4f in the core."}, "notes": ["The values leave out spin–orbit coupling.", "The remaining notes are on the crystal's structure and ground state.", "Tb is calculated as trivalent, with its 4f electrons held in the core, so their moment and levels are left out. Its PAW file is pslibrary's, regenerated with an added f projector that was set by agreement with VASP.", "The ground state's values with spin–orbit coupling are our DFT code's without it, plus the changes that VASP finds in r²SCAN, since our DFT code can't add it with our PAW files that hold 4f electrons in the core."], "caution": "The crystal's structure or ground state is in some doubt; see the notes after the results.", "structure": {"cell": {"a": 9.352}, "sites": [["Tb", "16c", 0.0731, 0.0731, 0.0731], ["Bi", "12a", 0.375, 0, 0.25]], "relaxed_in": "r²SCAN+rVV10", "starting_structure": "a calculated one from the Materials Project"}, "values": {"log_moment_slope_with_log_volume": null, "hydrostatic_bulk_modulus_GPa": 64.5}, "ground_state": {"method": "r²SCAN+rVV10", "program": "our DFT code", "energy_above_hull_meV_per_atom": 43, "magnetic_order_without_4f_moments": "ferromagnetic"}, "notes_on_the_results": {"notes": ["With 2% less and more volume (steps of 0.02 in ln V), and the shape and atoms relaxed, in the same magnetic order, the pressure changes by +1.34 and −1.24 GPa, which is a bulk modulus of 64.5 GPa.", "The remaining notes are on the crystal's structure and ground state.", "DFT often gives a metal weak moments, outside its 4f shells, that the real one lacks, so this one's may not be real."]}, "run_times": {"this_property": ["Our DFT code, r²SCAN+rVV10 relaxation in a fixed cell, 3 runs (14 atoms, 6×6×6 k-mesh, spin-polarised): from 45 s (1 step) to 56 s (2 steps) on 16 vCPUs (AMD EPYC), summing to 2.5 min."]}}